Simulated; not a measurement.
{"material": "ZrNi₂Ga on AlGaN₂(0001)", "family": "contacts to nitride semiconductors", "design": {"semiconductor": "AlGaN2", "face": "(0001)", "contact": "ZrNi2Ga"}, "name": "ZrNi₂Ga on AlGaN₂(0001)", "semiconductor": "AlGaN2", "semiconductor_face": "(0001)", "contact": "ZrNi2Ga", "contact_structure": "relaxed from COD 1522464", "contact_space_group": "Fm-3m", "spin": "none, so any magnetic order is left out", "terminating_element": null, "segregated_element": null, "method": "Periodic cells of alternating semiconductor and contact, each with two interfaces and its own orientation of the contact, which takes the strain. The learned potential PET-MAD chose each cell's endings and arrangement. Our DFT code then relaxed all but the semiconductor's middle in r²SCAN (PAW, 480 eV). A barrier joins r²SCAN's Fermi level to the bulk's HSE06 band edges through the electrostatic potential in that middle, with spin–orbit coupling in the valence edge. It is the named face's, and the interface energy is the mean of that face's and the opposite one's. The interface energy is against the bulk semiconductor and the strained contact, whose strain energy is the learned potential's, at the chemical potentials given, which are in the middle of any range that is left free, and against the pure element for any added atoms. That with no reservoir has each cell at the potentials that favour it least, of those that the two crystals allow with the difference between the two mixed elements held as given. A relaxation has settled once its forces are under 0.12 eV/Å and the next step promises under 0.03 eV, or once they are under 0.35 eV/Å and two steps have gained under 0.03 eV.", "check_against_measurements": {"summary": "This method failed its comparison with measurements on such contacts. Against published electron barriers of 13 contacts on GaN and AlN, it was 1.16 eV off (root mean square), though studies of n-type and p-type layers differ by more than that among themselves. Within one study, the difference between two contacts was 1.00 eV off, which is worse than the 0.42 eV of predicting none. AlGaN₂, BN, most compounds and interface energies are unchecked. That comparison came before the search was made to favour stoichiometric faces, and a rerun of most of its cases was still worse than predicting none. The calculated gaps of GaN and AlN are 3.15 and 5.61 eV, against a measured 3.43 (Liu et al., MRS Proceedings) and 6.02 (Physical Review B 82, 075208, 2010). So these values are this method's, and aren't known to be a real contact's.", "properties": {}}, "notes": ["across this face the ordered alloy is a stack of pure planes, and each face is tried with only three of its four endings, so which parent compound's layer the contact meets, and a surplus of up to a plane, needn't be a preference", "on this polar face the barrier is rough, as the potential's slope in the semiconductor's middle is followed in a straight line to the face", "every interface is clean and at 0 K; the search lets the outer 3 to 4 Å of each crystal mix, which for a reactive metal can take up most or all of the contact, as that may be only 11 Å thick", "the search is short and can miss the lowest arrangement, and the barriers have no image lowering or band bending", "the k-mesh is shifted to leave out the zone's centre, so states at a band's very edge aren't sampled; a negative barrier means that the Fermi level lies in the band, and its size is rough", "VASP supplied the band edges' small steps from the k-mesh to the true extrema, and the spin–orbit shift", "the two mixed elements' chemical potentials differ as the energies of formation of AlN and GaN do, or as nearly as the contact allows", "in choosing the cells, any more or less N than a stoichiometric face has was priced at whichever end of the semiconductor's range of chemical potentials favours it least", "AlGaN₂ is an ordered crystal, which stands for the alloy with equal parts", "the search could add or remove outer atoms, so the element that meets the contact needn't be the one that usually ends this face"], "electron_barrier_eV": 1.11, "hole_barrier_eV": 3.07, "hse06_band_gap_eV": 4.18, "interface_energy_J_per_m2": 0.9, "interface_energy_with_no_reservoir_J_per_m2": 2.12, "values_are": "means over the cells", "cells_without_a_result": 0, "barrier_standard_error_eV": 0.19, "barrier_standard_error_is": "from the 0.27 eV by which such a contact's cells usually scatter", "chemical_potentials_against_the_elements_eV": {"Al": -2.6, "Ga": -0.65, "N": -0.65, "Zr": -0.76, "Ni": -0.38}, "cells": [{"contact_face": "(111)", "contact_strains_percent": [-2.9, -2.9], "area_angstrom2": 60.0, "formula": "Al28Ga39N60Ni26Zr17", "electron_barrier_eV": 1.04, "hole_barrier_eV": 3.14, "interface_energy_J_per_m2": 0.88, "rough_electron_barrier_at_the_opposite_face_eV": 2.04, "k_mesh": [4, 4, 1], "largest_force_eV_per_angstrom": 0.055, "relaxation_settled": true, "thickest_mixed_layer_angstrom": 1.1, "contact_atoms": 55, "contact_atoms_over_3.6_angstrom_from_the_semiconductors": 32, "structure_from_the_learned_potential": {"lattice_angstrom": [[-1.573, 8.172, 0.0], [-6.291, -5.448, 0.0], [-1.082, 0.119, 34.681]], "species": ["Ni", "Ni", "Ni", "Ga", "Ga", "Ga", "Ni", "Ga", "Ni", "Ni", "Ni", "Ni", "Zr", "Zr", "Zr", "Zr", "N", "N", "N", "N", "N", "N", "N", "Ga", "Ga", "Ga", "Ga", "Ga", "Ga", "N", "N", "N", "N", "N", "N", "N", "Al", "Al", "Al", "Al", "Al", "Al", "Al", "N", "N", "N", "N", "N", "N", "N", "Ga", "Ga", "Ga", "Ga", "Ga", "Ga", "Ga", "N", "N", "N", "N", "N", "N", "N", "Al", "Al", "Al", "Al", "Al", "Al", "Al", "N", "N", "N", "N", "N", "N", "N", "Ga", "Ga", "Ga", "Ga", "Ga", "Ga", "Ga", "N", "N", "N", "N", "N", "N", "N", "Al", "Al", "Al", "Al", "Al", "Al", "Al", "N", "N", "N", "N", "N", "N", "N", "Ga", "Ga", "Ga", "Ga", "Ga", "Ga", "Ga", "Al", "N", "Al", "N", "Al", "Al", "N", "N", "N", "N", "Al", "N", "Al", "Al", "Ni", "Ni", "N", "N", "Zr", "N", "Zr", "N", "Zr", "Zr", "Zr", "Ni", "Ni", "Ni", "Ni", "Ga", "Ga", "Ga", "Ga", "Ni", "Ni", "Ni", "Ni", "Zr", "Zr", "Zr", "Zr", "Ni", "Ni", "Ni", "Ni", "Ga", "Ga", "Ga", "Ga", "Ni", "Ni", "Ni", "Ni", "Zr", "Zr", "Zr", "Zr"], "cartesian_positions_angstrom": [[-0.852, 0.522, -14.729], [-4.851, 1.836, -15.189], [-4.028, -2.27, -14.618], [-3.188, 6.439, -14.211], [-5.609, -0.436, -14.407], [-2.544, 2.31, -14.302], [-1.674, 4.567, -14.153], [-6.354, 3.625, -14.128], [-3.287, 0.064, -13.701], [-6.396, -2.721, -13.575], [-4.058, 4.119, -13.505], [-7.143, 1.414, -13.618], [-4.94, 1.465, -12.304], [-1.253, 0.763, -12.138], [-3.467, -1.988, -12.065], [-1.576, 4.55, -11.511], [-6.134, 0.144, -10.831], [-1.543, 2.535, -10.798], [-3.322, 5.503, -10.765], [-3.104, -0.046, -10.627], [-4.683, -2.673, -10.477], [-4.725, 2.661, -10.514], [-0.061, 0.027, -10.499], [-6.254, -3.557, -9.814], [-4.681, 4.45, -9.815], [-3.1, 1.818, -9.843], [-6.382, 1.818, -9.82], [-4.793, -0.822, -9.803], [-1.564, -0.997, -9.772], [-3.125, 1.807, -7.925], [-6.288, -3.62, -7.9], [-4.71, 4.528, -7.901], [-6.305, 1.812, -7.905], [-4.728, -0.879, -7.901], [-1.581, -0.929, -7.877], [-1.572, 4.541, -7.848], [-1.566, 2.786, -7.323], [-6.354, -0.021, -7.308], [-3.095, 5.401, -7.306], [-4.716, 2.708, -7.317], [-4.709, -2.716, -7.316], [-0.006, 0.007, -7.303], [-3.144, 0.003, -7.3], [-4.719, -2.72, -5.44], [-6.284, 0.007, -5.418], [-3.147, 0.002, -5.432], [-4.717, 2.722, -5.442], [-0.0, 0.001, -5.432], [-1.575, 2.712, -5.427], [-3.157, 5.451, -5.417], [-6.295, -3.629, -4.756], [-1.574, 4.538, -4.77], [-4.722, -0.903, -4.753], [-6.289, 1.815, -4.753], [-1.575, -0.912, -4.753], [-3.141, 1.818, -4.753], [-4.72, 4.541, -4.756], [-6.291, -3.632, -2.798], [-1.573, 4.54, -2.798], [-4.718, -0.908, -2.798], [-6.291, 1.816, -2.798], [-1.573, -0.908, -2.798], [-3.145, 1.816, -2.798], [-4.718, 4.54, -2.798], [-4.718, -2.724, -2.226], [-6.291, 0.0, -2.226], [-3.145, 0.0, -2.226], [-4.718, 2.724, -2.226], [0.0, 0.0, -2.226], [-1.573, 2.724, -2.226], [-3.145, 5.448, -2.226], [-4.718, -2.724, -0.334], [-6.291, 0.0, -0.334], [-3.145, 0.0, -0.334], [-4.718, 2.724, -0.334], [0.0, 0.0, -0.334], [-1.573, 2.724, -0.334], [-3.145, 5.448, -0.334], [-6.291, -3.632, 0.334], [-1.573, 4.54, 0.334], [-4.718, -0.908, 0.334], [-6.291, 1.816, 0.334], [-1.573, -0.908, 0.334], [-3.145, 1.816, 0.334], [-4.718, 4.54, 0.334], [-6.291, -3.632, 2.3], [-1.573, 4.54, 2.3], [-4.718, -0.908, 2.3], [-6.291, 1.816, 2.3], [-1.573, -0.908, 2.3], [-3.145, 1.816, 2.3], [-4.718, 4.54, 2.3], [-4.718, -2.724, 2.872], [-6.291, 0.0, 2.872], [-3.145, 0.0, 2.872], [-4.718, 2.724, 2.872], [0.0, 0.0, 2.872], [-1.573, 2.724, 2.872], [-3.145, 5.448, 2.872], [-4.741, -2.699, 4.778], [-6.3, 0.009, 4.807], [-3.148, 0.001, 4.804], [-4.729, 2.691, 4.76], [0.018, 0.005, 4.802], [-1.576, 2.714, 4.795], [-3.124, 5.45, 4.755], [-6.291, -3.63, 5.444], [-1.574, 4.529, 5.429], [-4.732, -0.889, 5.432], [-6.285, 1.817, 5.476], [-1.56, -0.912, 5.384], [-3.157, 1.827, 5.44], [-4.72, 4.529, 5.282], [-3.103, 0.011, 7.911], [-3.176, 1.827, 7.444], [-4.592, -2.736, 7.89], [-1.605, 4.508, 7.425], [-4.723, 2.835, 8.033], [-3.228, 5.375, 7.889], [-1.547, -0.928, 7.386], [-4.711, 4.514, 7.179], [-4.739, -0.866, 7.514], [-6.261, -3.627, 7.469], [-1.59, 2.692, 8.006], [-6.279, 1.816, 7.531], [-6.386, -0.01, 8.072], [-6.294, -5.456, 8.032], [-1.789, -1.236, 9.672], [-4.82, 4.892, 9.949], [-1.561, 2.588, 9.87], [-6.575, -0.126, 9.992], [-4.554, -0.802, 10.397], [-0.154, 0.041, 9.938], [-5.862, -3.413, 10.35], [-4.148, 1.196, 10.77], [-6.206, 1.828, 10.853], [-2.218, 4.411, 10.656], [-2.098, 0.801, 11.08], [-2.673, -1.756, 11.985], [-6.676, -0.372, 12.286], [-3.748, 2.385, 12.26], [-6.076, -4.591, 12.552], [-5.207, 4.196, 12.472], [-2.08, 6.809, 13.126], [-1.233, 2.735, 13.196], [-4.303, 0.1, 13.243], [-2.809, 4.536, 13.224], [-6.019, 1.886, 13.504], [-1.983, 0.453, 13.951], [-5.133, -2.17, 12.793], [-3.689, 2.527, 14.826], [-6.686, -0.447, 14.797], [-2.918, -1.99, 14.658], [-5.726, -4.333, 14.929], [-1.975, 6.944, 15.848], [-5.138, 4.178, 16.233], [-1.211, 2.802, 16.012], [-4.282, 0.111, 15.871], [-2.735, 4.654, 16.665], [-5.927, 1.899, 16.781], [-1.947, 0.566, 16.588], [-5.155, -2.15, 16.795], [-3.562, 2.367, 17.463], [-6.696, -0.312, 17.429], [-2.742, -1.691, 17.202], [-5.896, -4.454, 17.612], [-4.225, 0.033, 18.504], [-1.241, 2.878, 18.642], [-5.014, 4.361, 18.704], [-2.111, 6.872, 18.551]]}, "structure_relaxed_in_r2scan": {"lattice_angstrom": [[-1.573, 8.172, 0.0], [-6.291, -5.448, 0.0], [-1.117, 0.157, 34.598]], "species": ["Ni", "Ni", "Ni", "Ga", "Ga", "Ga", "Ni", "Ga", "Ni", "Ni", "Ni", "Ni", "Zr", "Zr", "Zr", "Zr", "N", "N", "N", "N", "N", "N", "N", "Ga", "Ga", "Ga", "Ga", "Ga", "Ga", "N", "N", "N", "N", "N", "N", "N", "Al", "Al", "Al", "Al", "Al", "Al", "Al", "N", "N", "N", "N", "N", "N", "N", "Ga", "Ga", "Ga", "Ga", "Ga", "Ga", "Ga", "N", "N", "N", "N", "N", "N", "N", "Al", "Al", "Al", "Al", "Al", "Al", "Al", "N", "N", "N", "N", "N", "N", "N", "Ga", "Ga", "Ga", "Ga", "Ga", "Ga", "Ga", "N", "N", "N", "N", "N", "N", "N", "Al", "Al", "Al", "Al", "Al", "Al", "Al", "N", "N", "N", "N", "N", "N", "N", "Ga", "Ga", "Ga", "Ga", "Ga", "Ga", "Ga", "Al", "N", "Al", "N", "Al", "Al", "N", "N", "N", "N", "Al", "N", "Al", "Al", "Ni", "Ni", "N", "N", "Zr", "N", "Zr", "N", "Zr", "Zr", "Zr", "Ni", "Ni", "Ni", "Ni", "Ga", "Ga", "Ga", "Ga", "Ni", "Ni", "Ni", "Ni", "Zr", "Zr", "Zr", "Zr", "Ni", "Ni", "Ni", "Ni", "Ga", "Ga", "Ga", "Ga", "Ni", "Ni", "Ni", "Ni", "Zr", "Zr", "Zr", "Zr"], "cartesian_positions_angstrom": [[-0.769, 0.473, -14.911], [-4.802, 1.838, -15.054], [-3.999, -2.321, -14.79], [-3.144, 6.435, -14.268], [-5.541, -0.475, -14.362], [-2.466, 2.259, -14.3], [-1.631, 4.546, -14.077], [-6.33, 3.625, -14.113], [-3.202, 0.017, -13.658], [-6.351, -2.734, -13.553], [-3.998, 4.078, -13.468], [-7.092, 1.377, -13.607], [-4.872, 1.428, -12.277], [-1.174, 0.75, -12.194], [-3.486, -2.076, -12.15], [-1.579, 4.547, -11.437], [-6.144, 0.148, -10.804], [-1.525, 2.53, -10.792], [-3.338, 5.503, -10.767], [-3.124, -0.022, -10.577], [-4.692, -2.676, -10.485], [-4.708, 2.672, -10.498], [-0.058, 0.014, -10.488], [-6.253, -3.569, -9.822], [-4.692, 4.463, -9.819], [-3.083, 1.819, -9.839], [-6.369, 1.824, -9.827], [-4.774, -0.832, -9.818], [-1.588, -0.982, -9.795], [-3.122, 1.813, -7.899], [-6.29, -3.623, -7.89], [-4.715, 4.534, -7.89], [-6.301, 1.814, -7.893], [-4.73, -0.882, -7.888], [-1.583, -0.93, -7.87], [-1.574, 4.54, -7.839], [-1.566, 2.783, -7.325], [-6.35, -0.021, -7.319], [-3.099, 5.407, -7.315], [-4.712, 2.711, -7.322], [-4.714, -2.712, -7.32], [-0.01, 0.002, -7.314], [-3.145, 0.002, -7.309], [-4.719, -2.722, -5.429], [-6.284, 0.007, -5.41], [-3.146, 0.001, -5.422], [-4.717, 2.723, -5.431], [0.0, -0.0, -5.425], [-1.572, 2.712, -5.414], [-3.157, 5.45, -5.408], [-6.294, -3.631, -4.763], [-1.574, 4.539, -4.778], [-4.721, -0.904, -4.761], [-6.289, 1.815, -4.762], [-1.575, -0.911, -4.762], [-3.142, 1.817, -4.761], [-4.72, 4.541, -4.763], [-6.291, -3.632, -2.798], [-1.573, 4.54, -2.798], [-4.718, -0.908, -2.798], [-6.291, 1.816, -2.798], [-1.573, -0.908, -2.798], [-3.145, 1.816, -2.798], [-4.718, 4.54, -2.798], [-4.718, -2.724, -2.226], [-6.291, 0.0, -2.226], [-3.145, 0.0, -2.226], [-4.718, 2.724, -2.226], [0.0, 0.0, -2.226], [-1.573, 2.724, -2.226], [-3.145, 5.448, -2.226], [-4.718, -2.724, -0.334], [-6.291, 0.0, -0.334], [-3.145, 0.0, -0.334], [-4.718, 2.724, -0.334], [0.0, 0.0, -0.334], [-1.573, 2.724, -0.334], [-3.145, 5.448, -0.334], [-6.291, -3.632, 0.334], [-1.573, 4.54, 0.334], [-4.718, -0.908, 0.334], [-6.291, 1.816, 0.334], [-1.573, -0.908, 0.334], [-3.145, 1.816, 0.334], [-4.718, 4.54, 0.334], [-6.291, -3.632, 2.3], [-1.573, 4.54, 2.3], [-4.718, -0.908, 2.3], [-6.291, 1.816, 2.3], [-1.573, -0.908, 2.3], [-3.145, 1.816, 2.3], [-4.718, 4.54, 2.3], [-4.718, -2.724, 2.872], [-6.291, 0.0, 2.872], [-3.145, 0.0, 2.872], [-4.718, 2.724, 2.872], [0.0, 0.0, 2.872], [-1.573, 2.724, 2.872], [-3.145, 5.448, 2.872], [-4.74, -2.696, 4.761], [-6.294, 0.009, 4.791], [-3.146, -0.002, 4.791], [-4.727, 2.696, 4.749], [0.018, 0.001, 4.785], [-1.577, 2.712, 4.778], [-3.124, 5.451, 4.742], [-6.288, -3.631, 5.446], [-1.572, 4.528, 5.432], [-4.728, -0.89, 5.455], [-6.281, 1.817, 5.486], [-1.56, -0.916, 5.407], [-3.159, 1.824, 5.453], [-4.722, 4.533, 5.305], [-3.1, 0.013, 7.953], [-3.174, 1.831, 7.426], [-4.61, -2.734, 7.93], [-1.594, 4.508, 7.395], [-4.713, 2.849, 8.054], [-3.216, 5.363, 7.911], [-1.539, -0.927, 7.379], [-4.721, 4.531, 7.186], [-4.738, -0.868, 7.486], [-6.266, -3.627, 7.428], [-1.586, 2.695, 7.995], [-6.273, 1.816, 7.498], [-6.381, -0.011, 8.06], [-6.284, -5.448, 8.016], [-1.835, -1.256, 9.669], [-4.795, 4.804, 9.997], [-1.539, 2.589, 9.852], [-6.536, -0.117, 9.982], [-4.537, -0.794, 10.406], [-0.132, 0.045, 9.908], [-5.868, -3.426, 10.398], [-4.112, 1.211, 10.792], [-6.172, 1.853, 10.808], [-2.24, 4.36, 10.705], [-2.072, 0.785, 11.066], [-2.68, -1.82, 11.962], [-6.658, -0.367, 12.226], [-3.738, 2.483, 12.181], [-6.118, -4.597, 12.58], [-5.252, 4.186, 12.51], [-2.085, 6.796, 13.128], [-1.246, 2.725, 13.199], [-4.276, 0.112, 13.203], [-2.809, 4.545, 13.344], [-6.033, 1.88, 13.458], [-1.956, 0.437, 14.113], [-5.14, -2.167, 12.849], [-3.721, 2.495, 14.764], [-6.616, -0.443, 14.731], [-2.963, -1.982, 14.62], [-5.7, -4.321, 14.936], [-1.971, 6.961, 15.75], [-5.127, 4.194, 16.237], [-1.212, 2.8, 15.932], [-4.22, 0.1, 15.829], [-2.731, 4.676, 16.444], [-5.95, 1.922, 16.752], [-1.89, 0.587, 16.703], [-5.15, -2.192, 16.881], [-3.564, 2.393, 17.375], [-6.695, -0.334, 17.288], [-2.72, -1.686, 17.176], [-5.884, -4.422, 17.784], [-4.28, 0.096, 18.426], [-1.306, 2.976, 18.568], [-4.917, 4.339, 18.674], [-2.039, 6.794, 18.483]]}}, {"contact_face": "(111)", "contact_strains_percent": [-2.9, -2.9], "area_angstrom2": 60.0, "formula": "Al28Ga39N60Ni24Zr16", "electron_barrier_eV": 1.19, "hole_barrier_eV": 3.0, "interface_energy_J_per_m2": 0.92, "rough_electron_barrier_at_the_opposite_face_eV": 2.12, "k_mesh": [4, 4, 1], "largest_force_eV_per_angstrom": 0.054, "relaxation_settled": true, "thickest_mixed_layer_angstrom": 0.0, "contact_atoms": 52, "contact_atoms_over_3.6_angstrom_from_the_semiconductors": 33, "structure_from_the_learned_potential": {"lattice_angstrom": [[-1.573, 8.172, 0.0], [-6.291, -5.448, 0.0], [0.881, -1.541, 34.279]], "species": ["Ni", "Ni", "Ni", "Ga", "Ni", "Ga", "Ga", "Ga", "Ni", "Ni", "Ni", "Ni", "Zr", "Zr", "Zr", "Zr", "N", "N", "N", "N", "N", "N", "N", "Ga", "Ga", "Ga", "Ga", "Ga", "Ga", "N", "N", "N", "N", "N", "N", "N", "Al", "Al", "Al", "Al", "Al", "Al", "Al", "N", "N", "N", "N", "N", "N", "N", "Ga", "Ga", "Ga", "Ga", "Ga", "Ga", "Ga", "N", "N", "N", "N", "N", "N", "N", "Al", "Al", "Al", "Al", "Al", "Al", "Al", "N", "N", "N", "N", "N", "N", "N", "Ga", "Ga", "Ga", "Ga", "Ga", "Ga", "Ga", "N", "N", "N", "N", "N", "N", "N", "Al", "Al", "Al", "Al", "Al", "Al", "Al", "N", "N", "N", "N", "N", "N", "N", "Ga", "Ga", "Ga", "Ga", "Ga", "Ga", "Ga", "Al", "Al", "Al", "N", "N", "N", "N", "N", "N", "Al", "N", "Al", "Al", "Al", "N", "N", "N", "N", "Zr", "Zr", "Zr", "Zr", "Ni", "Ni", "Ni", "Ni", "Ga", "Ga", "Ga", "Ga", "Ni", "Ni", "Ni", "Ni", "Zr", "Zr", "Zr", "Zr", "Ni", "Ni", "Ni", "Ni", "Ga", "Ga", "Ga", "Ga", "Ni", "Ni", "Ni", "Ni", "Zr", "Zr", "Zr", "Zr"], "cartesian_positions_angstrom": [[-2.475, 0.598, -14.473], [-5.581, -2.14, -15.072], [-3.266, 4.702, -15.14], [-1.665, 2.909, -14.342], [-6.392, 1.943, -14.171], [-2.496, 6.936, -13.999], [-4.822, 0.067, -14.064], [-5.571, 4.25, -14.252], [-6.306, -4.334, -13.584], [-4.043, 2.314, -13.392], [-7.256, -0.326, -13.52], [-3.265, -1.745, -13.54], [-1.926, 0.936, -11.97], [-5.777, -2.035, -12.244], [-3.282, 4.461, -12.338], [-6.332, 1.802, -11.516], [-0.178, 0.064, -10.75], [-6.244, -0.214, -10.831], [-4.557, 2.86, -10.921], [-1.55, 2.677, -10.655], [-4.759, -2.7, -10.476], [-3.137, 5.403, -10.451], [-3.105, 0.059, -10.446], [-4.793, 4.525, -9.836], [-1.538, -0.971, -9.798], [-4.68, -0.836, -9.816], [-6.273, -3.71, -9.779], [-3.279, 1.917, -9.784], [-1.491, 4.529, -9.86], [-6.302, -3.651, -7.883], [-3.164, 1.853, -7.892], [-1.543, 4.526, -7.934], [-4.73, 4.525, -7.913], [-1.565, -0.916, -7.885], [-4.715, -0.896, -7.898], [-6.289, 1.817, -7.848], [-3.138, 0.009, -7.312], [-4.722, -2.718, -7.31], [-3.138, 5.429, -7.329], [-7.814, 2.68, -7.306], [-4.786, 2.706, -7.295], [-6.284, 0.059, -7.324], [-1.57, 2.729, -7.3], [-4.717, -2.723, -5.436], [-6.294, -0.01, -5.427], [-3.147, 0.005, -5.437], [-4.713, 2.732, -5.41], [-0.01, 0.004, -5.416], [-1.574, 2.725, -5.431], [-3.144, 5.443, -5.448], [-6.291, -3.635, -4.754], [-1.57, 4.542, -4.755], [-4.723, -0.905, -4.757], [-6.293, 1.814, -4.768], [-1.573, -0.909, -4.759], [-3.148, 1.82, -4.752], [-4.715, 4.541, -4.754], [-6.291, -3.632, -2.798], [-1.573, 4.54, -2.798], [-4.718, -0.908, -2.798], [-6.291, 1.816, -2.798], [-1.573, -0.908, -2.798], [-3.145, 1.816, -2.798], [-4.718, 4.54, -2.798], [-4.718, -2.724, -2.226], [-6.291, 0.0, -2.226], [-3.145, 0.0, -2.226], [-4.718, 2.724, -2.226], [0.0, 0.0, -2.226], [-1.573, 2.724, -2.226], [-3.145, 5.448, -2.226], [-4.718, -2.724, -0.334], [-6.291, 0.0, -0.334], [-3.145, 0.0, -0.334], [-4.718, 2.724, -0.334], [0.0, 0.0, -0.334], [-1.573, 2.724, -0.334], [-3.145, 5.448, -0.334], [-6.291, -3.632, 0.334], [-1.573, 4.54, 0.334], [-4.718, -0.908, 0.334], [-6.291, 1.816, 0.334], [-1.573, -0.908, 0.334], [-3.145, 1.816, 0.334], [-4.718, 4.54, 0.334], [-6.291, -3.632, 2.3], [-1.573, 4.54, 2.3], [-4.718, -0.908, 2.3], [-6.291, 1.816, 2.3], [-1.573, -0.908, 2.3], [-3.145, 1.816, 2.3], [-4.718, 4.54, 2.3], [-4.718, -2.724, 2.872], [-6.291, 0.0, 2.872], [-3.145, 0.0, 2.872], [-4.718, 2.724, 2.872], [0.0, 0.0, 2.872], [-1.573, 2.724, 2.872], [-3.145, 5.448, 2.872], [-4.705, -2.731, 4.774], [-6.291, 0.017, 4.773], [-3.124, 0.003, 4.788], [-4.719, 2.724, 4.802], [-0.011, -0.02, 4.788], [-1.588, 2.717, 4.772], [-3.158, 5.468, 4.787], [-6.292, -3.642, 5.359], [-1.583, 4.545, 5.362], [-4.71, -0.899, 5.363], [-6.297, 1.829, 5.443], [-1.574, -0.907, 5.491], [-3.154, 1.807, 5.445], [-4.704, 4.539, 5.438], [-4.736, -2.688, 7.832], [-6.32, -0.042, 7.853], [-1.522, 2.722, 7.854], [-4.726, -0.9, 7.319], [-1.58, 4.53, 7.316], [-6.279, -3.634, 7.314], [-4.692, 4.548, 7.462], [-3.149, 1.79, 7.471], [-6.313, 1.831, 7.468], [-4.72, 2.725, 8.035], [-1.576, -0.907, 7.545], [-3.078, 5.419, 8.058], [-3.211, -0.042, 8.064], [-6.3, -5.374, 8.058], [-4.723, 2.735, 9.947], [-2.756, 5.311, 9.937], [-3.471, -0.255, 9.946], [-6.369, -5.032, 9.934], [-5.224, 0.675, 10.538], [-2.682, 3.332, 10.525], [-4.699, -3.98, 10.533], [-1.574, -0.898, 10.628], [-1.578, 5.438, 11.828], [-3.949, -1.335, 11.836], [-0.768, 1.354, 11.895], [-4.721, 2.728, 12.09], [-6.293, -1.816, 12.351], [-3.105, 0.905, 12.835], [-7.106, 2.246, 12.845], [-3.954, 5.043, 12.802], [-5.513, 0.45, 13.051], [-2.351, 3.184, 13.008], [-4.732, -3.62, 13.029], [-1.575, -0.904, 13.281], [-1.503, 5.317, 14.411], [-4.698, 2.76, 14.575], [-0.744, 1.502, 14.498], [-4.071, -1.388, 14.427], [-3.118, 0.921, 15.688], [-6.293, -1.834, 15.783], [-3.935, 5.021, 15.629], [-7.102, 2.289, 15.637], [-1.566, -0.871, 16.204], [-4.73, -3.672, 16.493], [-2.374, 3.145, 16.483], [-5.487, 0.5, 16.306], [-1.592, 5.441, 16.934], [-4.696, 2.771, 17.311], [-0.792, 1.385, 17.284], [-3.925, -1.379, 16.966], [-6.236, -1.623, 18.281], [-3.236, 0.724, 18.325], [-7.133, 2.083, 18.25], [-3.865, 5.16, 18.229]]}, "structure_relaxed_in_r2scan": {"lattice_angstrom": [[-1.573, 8.172, 0.0], [-6.291, -5.448, 0.0], [0.867, -1.726, 34.31]], "species": ["Ni", "Ni", "Ni", "Ga", "Ni", "Ga", "Ga", "Ga", "Ni", "Ni", "Ni", "Ni", "Zr", "Zr", "Zr", "Zr", "N", "N", "N", "N", "N", "N", "N", "Ga", "Ga", "Ga", "Ga", "Ga", "Ga", "N", "N", "N", "N", "N", "N", "N", "Al", "Al", "Al", "Al", "Al", "Al", "Al", "N", "N", "N", "N", "N", "N", "N", "Ga", "Ga", "Ga", "Ga", "Ga", "Ga", "Ga", "N", "N", "N", "N", "N", "N", "N", "Al", "Al", "Al", "Al", "Al", "Al", "Al", "N", "N", "N", "N", "N", "N", "N", "Ga", "Ga", "Ga", "Ga", "Ga", "Ga", "Ga", "N", "N", "N", "N", "N", "N", "N", "Al", "Al", "Al", "Al", "Al", "Al", "Al", "N", "N", "N", "N", "N", "N", "N", "Ga", "Ga", "Ga", "Ga", "Ga", "Ga", "Ga", "Al", "Al", "Al", "N", "N", "N", "N", "N", "N", "Al", "N", "Al", "Al", "Al", "N", "N", "N", "N", "Zr", "Zr", "Zr", "Zr", "Ni", "Ni", "Ni", "Ni", "Ga", "Ga", "Ga", "Ga", "Ni", "Ni", "Ni", "Ni", "Zr", "Zr", "Zr", "Zr", "Ni", "Ni", "Ni", "Ni", "Ga", "Ga", "Ga", "Ga", "Ni", "Ni", "Ni", "Ni", "Zr", "Zr", "Zr", "Zr"], "cartesian_positions_angstrom": [[-2.498, 0.751, -14.424], [-5.577, -2.033, -15.133], [-3.24, 4.877, -15.196], [-1.656, 3.034, -14.285], [-6.382, 2.066, -14.092], [-2.482, 7.082, -14.133], [-4.828, 0.196, -14.152], [-5.571, 4.374, -14.312], [-6.273, -4.228, -13.588], [-4.068, 2.424, -13.243], [-7.236, -0.214, -13.489], [-3.257, -1.599, -13.565], [-1.877, 0.971, -11.938], [-5.62, -1.968, -12.326], [-3.328, 4.661, -12.443], [-6.33, 1.8, -11.429], [-0.176, 0.065, -10.722], [-6.24, -0.214, -10.812], [-4.565, 2.84, -10.905], [-1.58, 2.651, -10.554], [-4.754, -2.699, -10.47], [-3.134, 5.417, -10.46], [-3.108, 0.065, -10.431], [-4.779, 4.516, -9.865], [-1.547, -0.965, -9.795], [-4.678, -0.844, -9.812], [-6.272, -3.68, -9.785], [-3.279, 1.911, -9.768], [-1.506, 4.508, -9.893], [-6.298, -3.654, -7.866], [-3.167, 1.844, -7.862], [-1.547, 4.525, -7.933], [-4.726, 4.52, -7.915], [-1.567, -0.917, -7.87], [-4.716, -0.902, -7.882], [-6.289, 1.812, -7.842], [-3.142, 0.006, -7.311], [-4.719, -2.727, -7.318], [-3.135, 5.423, -7.338], [-7.816, 2.681, -7.313], [-4.785, 2.704, -7.3], [-6.289, 0.05, -7.335], [-1.569, 2.728, -7.309], [-4.714, -2.728, -5.428], [-6.294, -0.015, -5.42], [-3.146, -0.0, -5.423], [-4.714, 2.728, -5.401], [-0.009, -0.001, -5.407], [-1.572, 2.722, -5.423], [-3.143, 5.438, -5.44], [-6.29, -3.638, -4.762], [-1.57, 4.537, -4.761], [-4.723, -0.91, -4.765], [-6.294, 1.808, -4.774], [-1.573, -0.914, -4.766], [-3.147, 1.817, -4.759], [-4.715, 4.538, -4.759], [-6.291, -3.632, -2.798], [-1.573, 4.54, -2.798], [-4.718, -0.908, -2.798], [-6.291, 1.816, -2.798], [-1.573, -0.908, -2.798], [-3.145, 1.816, -2.798], [-4.718, 4.54, -2.798], [-4.718, -2.724, -2.226], [-6.291, 0.0, -2.226], [-3.145, 0.0, -2.226], [-4.718, 2.724, -2.226], [0.0, 0.0, -2.226], [-1.573, 2.724, -2.226], [-3.145, 5.448, -2.226], [-4.718, -2.724, -0.334], [-6.291, 0.0, -0.334], [-3.145, 0.0, -0.334], [-4.718, 2.724, -0.334], [0.0, 0.0, -0.334], [-1.573, 2.724, -0.334], [-3.145, 5.448, -0.334], [-6.291, -3.632, 0.334], [-1.573, 4.54, 0.334], [-4.718, -0.908, 0.334], [-6.291, 1.816, 0.334], [-1.573, -0.908, 0.334], [-3.145, 1.816, 0.334], [-4.718, 4.54, 0.334], [-6.291, -3.632, 2.3], [-1.573, 4.54, 2.3], [-4.718, -0.908, 2.3], [-6.291, 1.816, 2.3], [-1.573, -0.908, 2.3], [-3.145, 1.816, 2.3], [-4.718, 4.54, 2.3], [-4.718, -2.724, 2.872], [-6.291, 0.0, 2.872], [-3.145, 0.0, 2.872], [-4.718, 2.724, 2.872], [0.0, 0.0, 2.872], [-1.573, 2.724, 2.872], [-3.145, 5.448, 2.872], [-4.704, -2.737, 4.76], [-6.284, 0.018, 4.761], [-3.126, -0.0, 4.774], [-4.718, 2.725, 4.788], [-0.01, -0.016, 4.776], [-1.591, 2.72, 4.761], [-3.155, 5.467, 4.774], [-6.294, -3.636, 5.379], [-1.576, 4.549, 5.377], [-4.71, -0.91, 5.382], [-6.296, 1.831, 5.454], [-1.573, -0.907, 5.492], [-3.156, 1.803, 5.454], [-4.702, 4.539, 5.456], [-4.739, -2.705, 7.909], [-6.296, -0.031, 7.887], [-1.544, 2.734, 7.883], [-4.721, -0.917, 7.32], [-1.564, 4.542, 7.314], [-6.294, -3.621, 7.314], [-4.684, 4.547, 7.453], [-3.157, 1.786, 7.455], [-6.311, 1.838, 7.457], [-4.718, 2.727, 8.063], [-1.574, -0.906, 7.514], [-3.07, 5.422, 8.058], [-3.209, -0.048, 8.063], [-6.303, -5.366, 8.054], [-4.721, 2.729, 9.994], [-2.733, 5.332, 9.938], [-3.455, -0.276, 9.944], [-6.387, -5.03, 9.926], [-5.18, 0.64, 10.586], [-2.683, 3.382, 10.567], [-4.735, -4.014, 10.582], [-1.566, -0.893, 10.661], [-1.566, 5.443, 11.893], [-3.934, -1.336, 11.926], [-0.774, 1.351, 12.008], [-4.713, 2.724, 12.109], [-6.287, -1.816, 12.418], [-3.111, 0.912, 12.926], [-7.094, 2.25, 12.914], [-3.945, 5.025, 12.89], [-5.495, 0.448, 13.103], [-2.338, 3.183, 13.055], [-4.734, -3.62, 13.076], [-1.573, -0.906, 13.323], [-1.488, 5.332, 14.447], [-4.706, 2.761, 14.624], [-0.754, 1.502, 14.562], [-4.064, -1.408, 14.464], [-3.134, 0.914, 15.782], [-6.292, -1.829, 15.833], [-3.93, 5.027, 15.646], [-7.12, 2.264, 15.676], [-1.581, -0.885, 16.231], [-4.732, -3.671, 16.51], [-2.375, 3.15, 16.481], [-5.492, 0.481, 16.31], [-1.58, 5.418, 17.002], [-4.704, 2.732, 17.298], [-0.804, 1.405, 17.362], [-3.937, -1.368, 17.03], [-6.225, -1.664, 18.336], [-3.234, 0.712, 18.41], [-7.156, 2.073, 18.264], [-3.885, 5.12, 18.228]]}}], "notes_on_the_results": {"notes": ["the search could add or remove atoms at the chemical potentials given, as if from a reservoir, and the interface energy includes what that gained; had the two crystals been their only source, with pure elements left over or the alloy's proportions shifted, the same cells would give 2.12 J/m², or less if those elements reacted in turn"]}, "run_times": ["structure search with the learned potential PET-MAD, 2 runs (167 to 170 atoms): 791 to 821 s each on 16 vCPUs (AMD EPYC).", "r²SCAN relaxation in our DFT code, 2 runs (167 to 170 atoms): 236 to 651 s each on 16 vCPUs (AMD EPYC, Intel Xeon).", "r²SCAN single point in our DFT code (170 atoms): 1,167 s on 16 vCPUs (AMD EPYC).", "r²SCAN single point in our DFT code (167 atoms): 210 s on 16 vCPUs (Intel Xeon)."]}